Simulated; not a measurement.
{"material": "amorphous Zn₀.₉Zr₀.₁O₁.₁ on 4H-SiC", "family": "amorphous insulators on GaN and silicon carbide", "design": {"channel": "4H-SiC", "host": "Zn", "guest": "Zr", "share": 0.1, "nitrogen": 0}, "what": "one periodic stack of amorphous Zn₀.₉Zr₀.₁O₁.₁ and 4H-SiC(0001), with two interfaces", "formula": "Zn54Zr6C120H24O78Si120", "method": "Quenched from the melt with the learned potential PET-MAD, and partly relaxed in r²SCAN with the channel's inner planes held. The barriers use this stack's line-up, HSE06 edges for the channel, and dielectric-dependent PBE0 edges for the vibrating glass. The channel is two mirrored halves, whose backs are capped with hydrogen and face each other across a gap.", "check_against_measurements": {"summary": "Barriers for holes were compared with 18 photoemission values from three groups, mostly of simple oxides on GaN. A change of insulator within one group's values was 0.63 eV off, against 1.03 eV for predicting no change, but among the metal oxides alone it was hardly better than predicting no change. Barriers for electrons failed the same check (1.6 eV off, no better than no change), and oxynitrides, the interface's own dipole and the other properties are unchecked.", "properties": {"barrier for holes": {"bar": "missed, with an error in a change of 0.63 eV, where 0.5 was allowed and predicting no change gives 1.03", "least_change_taken_as_resolved": "0.65 eV"}}, "failed": {"barrier for electrons": "an error in a change of 1.63 eV, against a bar of 0.50 and 1.60 for predicting no change"}}, "known_limit": "Against 12 measured cases on GaN and SiC, ten of this method's conduction edges were within about 0.8 eV, as often high as low. MgO's was about 3 eV too low, and that of an oxide of Al and Ti 1.5 eV too high. So a change in the barrier for electrons between insulators was no better than predicting none.", "caveats": ["By our own rule, a cell is partly crystallised if its cations' strongest Bragg peak is over half a perfect crystal's. Glassy ones have 0.15 to 0.4 of it, and some lie between.", "The hybrid's gaps of these glasses can miss those of real films by about 2 eV either way. Silica's is 9.9 eV against a measured 8.9 (Afanas'ev and Stesmans, 2000), and MgO's barriers on GaN are 2.3 eV for holes and 0.1 for electrons, against a measured 1.2 and 2.8 (Supardan and colleagues, 2019)."], "quench_ps": 15.3, "partly_crystallised": false, "strongest_bragg_peak_of_the_cations": 0.397, "barriers_ev": {"electrons": -1.051, "holes": 1.229}, "r2scan_gap_at_one_k_point_ev": 1.911, "largest_force_left_ev_angstrom": 0.093, "structure_from_learned_potential": {"lattice_angstrom": [[9.228, 5.328, 0.0], [-9.228, 5.328, 0.0], [0.0, 0.0, 46.837]], "sites_fractional": [["Si", 0.0012, 0.5027, 0.585], ["Si", 0.166, 0.8353, 0.5858], ["Si", 0.9977, 0.0002, 0.5856], ["Si", 0.1651, 0.3334, 0.5852], ["Si", 0.3343, 0.67, 0.5858], ["Si", 0.3354, 0.1702, 0.5844], ["Si", 0.4998, 0.5038, 0.5853], ["Si", 0.666, 0.835, 0.5867], ["Si", 0.4989, 0.0015, 0.5864], ["Si", 0.6669, 0.3347, 0.5845], ["Si", 0.8323, 0.6681, 0.5862], ["Si", 0.8326, 0.1692, 0.5855], ["C", 0.168, 0.6699, 0.5722], ["C", 0.3331, 0.0013, 0.5722], ["C", 0.1659, 0.1668, 0.572], ["C", 0.3323, 0.5019, 0.5722], ["C", 0.5006, 0.8357, 0.5726], ["C", 0.5008, 0.3369, 0.5717], ["C", 0.6672, 0.6696, 0.5723], ["C", 0.8321, 0.0013, 0.5725], ["C", 0.6652, 0.1669, 0.572], ["C", 0.8337, 0.5025, 0.572], ["C", 0.9989, 0.8338, 0.5724], ["C", 0.9995, 0.3347, 0.5717], ["Si", 0.167, 0.6673, 0.5316], ["Si", 0.3333, 1.0, 0.5316], ["Si", 0.1663, 0.1665, 0.5315], ["Si", 0.3331, 0.5004, 0.5316], ["Si", 0.5002, 0.8338, 0.5319], ["Si", 0.5001, 0.3341, 0.5313], ["Si", 0.6669, 0.6674, 0.5317], ["Si", 0.8328, 1.0, 0.5318], ["Si", 0.6662, 0.1663, 0.5315], ["Si", 0.8334, 0.5006, 0.5315], ["Si", 0.9996, 0.8332, 0.5317], ["Si", 0.9998, 0.3335, 0.5315], ["C", 0.1667, 0.5, 0.518], ["C", 0.3333, 0.8333, 0.518], ["C", 0.1667, 1.0, 0.518], ["C", 0.3333, 0.3333, 0.518], ["C", 0.5, 0.6667, 0.518], ["C", 0.5, 0.1667, 0.518], ["C", 0.6667, 0.5, 0.518], ["C", 0.8333, 0.8333, 0.518], ["C", 0.6667, 1.0, 0.518], ["C", 0.8333, 0.3333, 0.518], ["C", 0.0, 0.6667, 0.518], ["C", 0.0, 0.1667, 0.518], ["Si", 0.1667, 0.5, 0.4776], ["Si", 0.3333, 0.8333, 0.4776], ["Si", 0.1667, 1.0, 0.4776], ["Si", 0.3333, 0.3333, 0.4776], ["Si", 0.5, 0.6667, 0.4776], ["Si", 0.5, 0.1667, 0.4776], ["Si", 0.6667, 0.5, 0.4776], ["Si", 0.8333, 0.8333, 0.4776], ["Si", 0.6667, 1.0, 0.4776], ["Si", 0.8333, 0.3333, 0.4776], ["Si", 0.0, 0.6667, 0.4776], ["Si", 0.0, 0.1667, 0.4776], ["C", 0.1667, 0.6667, 0.4641], ["C", 0.3333, 0.0, 0.4641], ["C", 0.1667, 0.1667, 0.4641], ["C", 0.3333, 0.5, 0.4641], ["C", 0.5, 0.8333, 0.4641], ["C", 0.5, 0.3333, 0.4641], ["C", 0.6667, 0.6667, 0.4641], ["C", 0.8333, 0.0, 0.4641], ["C", 0.6667, 0.1667, 0.4641], ["C", 0.8333, 0.5, 0.4641], ["C", 0.0, 0.8333, 0.4641], ["C", 0.0, 0.3333, 0.4641], ["Si", 0.1667, 0.6667, 0.4238], ["Si", 0.3333, 0.0, 0.4238], ["Si", 0.1667, 0.1667, 0.4238], ["Si", 0.3333, 0.5, 0.4238], ["Si", 0.5, 0.8333, 0.4238], ["Si", 0.5, 0.3333, 0.4238], ["Si", 0.6667, 0.6667, 0.4238], ["Si", 0.8333, 0.0, 0.4238], ["Si", 0.6667, 0.1667, 0.4238], ["Si", 0.8333, 0.5, 0.4238], ["Si", 0.0, 0.8333, 0.4238], ["Si", 0.0, 0.3333, 0.4238], ["C", 1.0, 0.5, 0.4105], ["C", 0.1667, 0.8333, 0.4105], ["C", 0.0, 0.0, 0.4105], ["C", 0.1667, 0.3333, 0.4105], ["C", 0.3333, 0.6667, 0.4105], ["C", 0.3333, 0.1667, 0.4105], ["C", 0.5, 0.5, 0.4105], ["C", 0.6667, 0.8333, 0.4105], ["C", 0.5, 1.0, 0.4105], ["C", 0.6667, 0.3333, 0.4105], ["C", 0.8333, 0.6667, 0.4105], ["C", 0.8333, 0.1667, 0.4105], ["Si", 1.0, 0.5, 0.3701], ["Si", 0.1667, 0.8333, 0.3701], ["Si", 0.0, 0.0, 0.3701], ["Si", 0.1667, 0.3333, 0.3701], ["Si", 0.3333, 0.6667, 0.3701], ["Si", 0.3333, 0.1667, 0.3701], ["Si", 0.5, 0.5, 0.3701], ["Si", 0.6667, 0.8333, 0.3701], ["Si", 0.5, 1.0, 0.3701], ["Si", 0.6667, 0.3333, 0.3701], ["Si", 0.8333, 0.6667, 0.3701], ["Si", 0.8333, 0.1667, 0.3701], ["C", 0.1667, 0.6667, 0.3566], ["C", 0.3333, 0.0, 0.3566], ["C", 0.1667, 0.1667, 0.3566], ["C", 0.3333, 0.5, 0.3566], ["C", 0.5, 0.8333, 0.3566], ["C", 0.5, 0.3333, 0.3566], ["C", 0.6667, 0.6667, 0.3566], ["C", 0.8333, 0.0, 0.3566], ["C", 0.6667, 0.1667, 0.3566], ["C", 0.8333, 0.5, 0.3566], ["C", 0.0, 0.8333, 0.3566], ["C", 0.0, 0.3333, 0.3566], ["H", 0.1667, 0.6667, 0.3338], ["H", 0.3333, 0.0, 0.3338], ["H", 0.1667, 0.1667, 0.3338], ["H", 0.3333, 0.5, 0.3338], ["H", 0.5, 0.8333, 0.3338], ["H", 0.5, 0.3333, 0.3338], ["H", 0.6667, 0.6667, 0.3338], ["H", 0.8333, 0.0, 0.3338], ["H", 0.6667, 0.1667, 0.3338], ["H", 0.8333, 0.5, 0.3338], ["H", 0.0, 0.8333, 0.3338], ["H", 0.0, 0.3333, 0.3338], ["Si", 0.0032, 0.5035, 0.0008], ["Si", 0.166, 0.8346, 0.998], ["Si", 0.9995, 0.9998, 0.9999], ["Si", 0.1682, 0.3386, 0.9991], ["Si", 0.3334, 0.6686, 0.0026], ["Si", 0.3377, 0.1694, 0.9984], ["Si", 0.497, 0.4984, 0.0], ["Si", 0.6663, 0.835, 0.9999], ["Si", 0.5062, 0.0042, 0.9981], ["Si", 0.6711, 0.3381, 0.0003], ["Si", 0.8342, 0.6671, 0.9999], ["Si", 0.8371, 0.171, 0.9994], ["C", 0.1669, 0.6705, 0.0139], ["C", 0.3359, 0.0012, 0.0113], ["C", 0.1694, 0.1699, 0.012], ["C", 0.3331, 0.5005, 0.0141], ["C", 0.5017, 0.8372, 0.0135], ["C", 0.5016, 0.3343, 0.0132], ["C", 0.6662, 0.667, 0.0128], ["C", 0.8335, 0.0023, 0.0129], ["C", 0.6696, 0.1692, 0.0128], ["C", 0.8365, 0.5028, 0.0138], ["C", 0.0009, 0.8342, 0.0132], ["C", 0.002, 0.3357, 0.0133], ["Si", 0.1662, 0.6677, 0.054], ["Si", 0.3338, 0.0001, 0.0528], ["Si", 0.1675, 0.1675, 0.0531], ["Si", 0.3331, 0.4995, 0.0541], ["Si", 0.5007, 0.8347, 0.0538], ["Si", 0.5, 0.3332, 0.0536], ["Si", 0.6666, 0.6667, 0.0535], ["Si", 0.8332, 0.0004, 0.0535], ["Si", 0.667, 0.1667, 0.0534], ["Si", 0.8339, 0.5005, 0.0539], ["Si", 0.0004, 0.8334, 0.0535], ["Si", 0.0003, 0.3334, 0.0537], ["C", 0.1667, 0.5, 0.0671], ["C", 0.3333, 0.8333, 0.0671], ["C", 0.1667, 1.0, 0.0671], ["C", 0.3333, 0.3333, 0.0671], ["C", 0.5, 0.6667, 0.0671], ["C", 0.5, 0.1667, 0.0671], ["C", 0.6667, 0.5, 0.0671], ["C", 0.8333, 0.8333, 0.0671], ["C", 0.6667, 1.0, 0.0671], ["C", 0.8333, 0.3333, 0.0671], ["C", 0.0, 0.6667, 0.0671], ["C", 0.0, 0.1667, 0.0671], ["Si", 0.1667, 0.5, 0.1075], ["Si", 0.3333, 0.8333, 0.1075], ["Si", 0.1667, 1.0, 0.1075], ["Si", 0.3333, 0.3333, 0.1075], ["Si", 0.5, 0.6667, 0.1075], ["Si", 0.5, 0.1667, 0.1075], ["Si", 0.6667, 0.5, 0.1075], ["Si", 0.8333, 0.8333, 0.1075], ["Si", 0.6667, 1.0, 0.1075], ["Si", 0.8333, 0.3333, 0.1075], ["Si", 0.0, 0.6667, 0.1075], ["Si", 0.0, 0.1667, 0.1075], ["C", 0.1667, 0.6667, 0.121], ["C", 0.3333, 0.0, 0.121], ["C", 0.1667, 0.1667, 0.121], ["C", 0.3333, 0.5, 0.121], ["C", 0.5, 0.8333, 0.121], ["C", 0.5, 0.3333, 0.121], ["C", 0.6667, 0.6667, 0.121], ["C", 0.8333, 0.0, 0.121], ["C", 0.6667, 0.1667, 0.121], ["C", 0.8333, 0.5, 0.121], ["C", 0.0, 0.8333, 0.121], ["C", 0.0, 0.3333, 0.121], ["Si", 0.1667, 0.6667, 0.1613], ["Si", 0.3333, 0.0, 0.1613], ["Si", 0.1667, 0.1667, 0.1613], ["Si", 0.3333, 0.5, 0.1613], ["Si", 0.5, 0.8333, 0.1613], ["Si", 0.5, 0.3333, 0.1613], ["Si", 0.6667, 0.6667, 0.1613], ["Si", 0.8333, 0.0, 0.1613], ["Si", 0.6667, 0.1667, 0.1613], ["Si", 0.8333, 0.5, 0.1613], ["Si", 0.0, 0.8333, 0.1613], ["Si", 0.0, 0.3333, 0.1613], ["C", 1.0, 0.5, 0.1746], ["C", 0.1667, 0.8333, 0.1746], ["C", 0.0, 0.0, 0.1746], ["C", 0.1667, 0.3333, 0.1746], ["C", 0.3333, 0.6667, 0.1746], ["C", 0.3333, 0.1667, 0.1746], ["C", 0.5, 0.5, 0.1746], ["C", 0.6667, 0.8333, 0.1746], ["C", 0.5, 1.0, 0.1746], ["C", 0.6667, 0.3333, 0.1746], ["C", 0.8333, 0.6667, 0.1746], ["C", 0.8333, 0.1667, 0.1746], ["Si", 1.0, 0.5, 0.215], ["Si", 0.1667, 0.8333, 0.215], ["Si", 0.0, 0.0, 0.215], ["Si", 0.1667, 0.3333, 0.215], ["Si", 0.3333, 0.6667, 0.215], ["Si", 0.3333, 0.1667, 0.215], ["Si", 0.5, 0.5, 0.215], ["Si", 0.6667, 0.8333, 0.215], ["Si", 0.5, 1.0, 0.215], ["Si", 0.6667, 0.3333, 0.215], ["Si", 0.8333, 0.6667, 0.215], ["Si", 0.8333, 0.1667, 0.215], ["C", 0.1667, 0.6667, 0.2285], ["C", 0.3333, 0.0, 0.2285], ["C", 0.1667, 0.1667, 0.2285], ["C", 0.3333, 0.5, 0.2285], ["C", 0.5, 0.8333, 0.2285], ["C", 0.5, 0.3333, 0.2285], ["C", 0.6667, 0.6667, 0.2285], ["C", 0.8333, 0.0, 0.2285], ["C", 0.6667, 0.1667, 0.2285], ["C", 0.8333, 0.5, 0.2285], ["C", 0.0, 0.8333, 0.2285], ["C", 0.0, 0.3333, 0.2285], ["H", 0.1667, 0.6667, 0.2513], ["H", 0.3333, 0.0, 0.2513], ["H", 0.1667, 0.1667, 0.2513], ["H", 0.3333, 0.5, 0.2513], ["H", 0.5, 0.8333, 0.2513], ["H", 0.5, 0.3333, 0.2513], ["H", 0.6667, 0.6667, 0.2513], ["H", 0.8333, 0.0, 0.2513], ["H", 0.6667, 0.1667, 0.2513], ["H", 0.8333, 0.5, 0.2513], ["H", 0.0, 0.8333, 0.2513], ["H", 0.0, 0.3333, 0.2513], ["Zn", 0.7443, 0.5093, 0.7573], ["Zn", 0.1751, 0.5034, 0.6429], ["O", 0.6549, 0.8293, 0.9647], ["Zn", 0.5393, 0.2405, 0.9369], ["Zn", 0.6005, 0.821, 0.7081], ["O", 0.5741, 0.5075, 0.7736], ["O", 0.9448, 0.6643, 0.7641], ["O", 0.9979, 0.4207, 0.7998], ["O", 0.9127, 0.3039, 0.8682], ["Zn", 0.6997, 0.0769, 0.9339], ["O", 0.1553, 0.8301, 0.9628], ["Zn", 0.4915, 0.6694, 0.6474], ["O", 0.8509, 0.1844, 0.9637], ["O", 0.6527, 0.26, 0.8376], ["O", 0.8335, 0.0454, 0.9093], ["Zn", 0.1714, 0.1021, 0.8231], ["Zn", 0.2093, 0.8355, 0.8246], ["O", 0.8411, 0.3483, 0.7193], ["Zn", 0.201, 0.5713, 0.8118], ["Zn", 0.1888, 0.3115, 0.696], ["Zn", 0.3189, 0.8276, 0.6489], ["Zr", 0.0144, 0.495, 0.6947], ["O", 0.6364, 0.6995, 0.6784], ["O", 0.3119, 0.9992, 0.6736], ["O", 0.348, 0.1772, 0.963], ["O", 0.827, 0.659, 0.9649], ["O", 0.1208, 0.0138, 0.7337], ["O", 0.0638, 0.6887, 0.8483], ["O", 0.6782, 0.5195, 0.7187], ["Zn", 0.0637, 0.2795, 0.8], ["Zn", 0.6711, 0.3523, 0.6969], ["Zr", 0.9502, 0.0371, 0.7396], ["O", 0.8479, 0.4964, 0.6702], ["Zn", 0.2983, 0.5244, 0.7472], ["Zn", 0.4004, 0.3925, 0.7942], ["Zn", 0.698, 0.7608, 0.8405], ["O", 0.4831, 0.8594, 0.6765], ["Zn", 0.994, 0.1637, 0.6465], ["Zn", 0.668, 0.5013, 0.6419], ["O", 0.9622, 0.8207, 0.6761], ["Zn", 0.8492, 0.3753, 0.9402], ["O", 0.5255, 0.603, 0.8573], ["O", 0.9935, 0.9955, 0.9655], ["O", 0.1505, 0.1476, 0.9195], ["Zn", 0.145, 0.7216, 0.7556], ["O", 0.5235, 0.0082, 0.9624], ["Zr", 0.8901, 0.1071, 0.8648], ["O", 0.2535, 0.4419, 0.7871], ["Zn", 0.9875, 0.14, 0.9409], ["O", 0.1264, 0.5469, 0.735], ["O", 0.1644, 0.8399, 0.6213], ["Zn", 0.5007, 0.1794, 0.6458], ["O", 0.494, 0.0021, 0.6217], ["O", 0.1508, 0.6649, 0.6699], ["O", 0.9839, 0.817, 0.9122], ["O", 0.0495, 0.1749, 0.8362], ["Zn", 0.8131, 0.1622, 0.698], ["O", 0.3366, 0.6746, 0.6213], ["O", 0.3277, 0.6671, 0.968], ["Zn", 0.8063, 0.7072, 0.7029], ["O", 0.009, 0.346, 0.6688], ["Zn", 0.1382, 0.9893, 0.6931], ["O", 0.7442, 0.3408, 0.774], ["Zn", 0.6103, 0.5245, 0.887], ["Zn", 0.9815, 0.6755, 0.9382], ["Zn", 0.4976, 0.5, 0.6948], ["O", 0.6248, 0.6922, 0.9104], ["O", 0.668, 0.3348, 0.6196], ["O", 0.4866, 0.3489, 0.9103], ["Zn", 0.126, 0.9708, 0.9383], ["O", 0.3419, 0.1759, 0.6198], ["Zn", 0.6332, 0.7037, 0.7636], ["O", 0.8694, 0.8772, 0.8632], ["O", 0.0125, 0.5091, 0.9656], ["O", 0.1627, 0.1584, 0.6684], ["O", 0.8308, 0.1733, 0.6206], ["O", 0.2788, 0.4602, 0.9102], ["Zr", 0.461, 0.0083, 0.7034], ["O", 0.5208, 0.3623, 0.6679], ["Zn", 0.3232, 0.4359, 0.848], ["O", 0.6944, 0.2355, 0.9146], ["O", 0.1708, 0.3535, 0.9636], ["Zn", 0.7418, 0.3335, 0.8763], ["Zn", 0.0546, 0.5219, 0.8685], ["Zn", 0.6534, 0.0034, 0.6471], ["Zn", 0.9452, 0.4208, 0.7582], ["Zn", 0.4597, 0.324, 0.7441], ["O", 0.3588, 0.7404, 0.9137], ["O", 0.3463, 0.3964, 0.7248], ["O", 0.5195, 0.1983, 0.7254], ["O", 0.82, 0.0232, 0.6699], ["O", 0.5011, 0.5088, 0.6203], ["O", 0.7151, 0.999, 0.8402], ["Zn", 0.8228, 0.8544, 0.6511], ["Zn", 0.9297, 0.7923, 0.7902], ["O", 0.784, 0.531, 0.8784], ["O", 0.6377, 0.1656, 0.6734], ["O", 0.6836, 0.3467, 0.9657], ["O", 0.6621, 0.8342, 0.6221], ["O", 0.6493, 0.0233, 0.7243], ["Zn", 0.9457, 0.7314, 0.8721], ["Zn", 0.8105, 0.355, 0.8137], ["Zr", 0.1968, 0.5573, 0.9339], ["O", 0.7543, 0.7969, 0.7997], ["O", 0.0233, 0.5383, 0.9128], ["O", 0.4765, 0.7174, 0.745], ["Zn", 0.4681, 0.2081, 0.819], ["Zn", 0.838, 0.3429, 0.6415], ["Zn", 0.434, 0.6585, 0.8871], ["O", 0.238, 0.5499, 0.852], ["O", 0.163, 0.3295, 0.6202], ["Zn", 0.8218, 0.852, 0.905], ["O", 0.4843, 0.4895, 0.9651], ["O", 0.2595, 0.7463, 0.791], ["O", 0.3466, 0.2895, 0.8322], ["Zn", 0.2551, 0.0194, 0.7635], ["O", 0.9948, 0.9974, 0.6208], ["O", 0.9405, 0.1049, 0.7784], ["Zn", 0.562, 0.0353, 0.8293], ["Zn", 0.7592, 0.9854, 0.7978], ["Zn", 0.337, 0.3373, 0.6449], ["O", 0.7797, 0.8341, 0.733], ["Zn", 0.1733, 0.0165, 0.6396], ["Zn", 0.9946, 0.6841, 0.6479], ["Zn", 0.439, 0.8493, 0.7677], ["O", 0.5994, 0.0129, 0.7867], ["Zr", 0.3226, 0.3267, 0.9334], ["O", 0.3234, 0.4878, 0.6694], ["O", 0.0051, 0.5067, 0.6199], ["Zn", 0.6582, 0.6539, 0.9481], ["Zn", 0.6459, 0.1595, 0.7542], ["O", 0.0059, 0.2108, 0.7178], ["O", 0.3886, 0.2045, 0.7798], ["Zn", 0.4863, 0.8211, 0.9454], ["O", 0.3777, 0.0111, 0.8344], ["O", 0.3206, 0.9033, 0.7396], ["O", 0.829, 0.6679, 0.6218], ["O", 0.1228, 0.9403, 0.7995]]}, "structure_after_r2scan": {"lattice_angstrom": [[9.228, 5.328, 0.0], [-9.228, 5.328, 0.0], [0.0, 0.0, 46.837]], "sites_fractional": [["Si", 0.9998, 0.4992, 0.585], ["Si", 0.1641, 0.8315, 0.5855], ["Si", 0.9959, 0.9968, 0.5854], ["Si", 0.1637, 0.3299, 0.5852], ["Si", 0.3325, 0.6661, 0.5857], ["Si", 0.3334, 0.1666, 0.5844], ["Si", 0.4982, 0.5001, 0.5853], ["Si", 0.6641, 0.8313, 0.5866], ["Si", 0.4971, 0.9978, 0.5861], ["Si", 0.6649, 0.3311, 0.5844], ["Si", 0.8304, 0.6645, 0.5861], ["Si", 0.8312, 0.166, 0.5854], ["C", 0.1664, 0.6666, 0.5722], ["C", 0.3315, 0.9983, 0.5722], ["C", 0.1645, 0.1638, 0.572], ["C", 0.331, 0.4987, 0.5722], ["C", 0.4989, 0.8324, 0.5726], ["C", 0.4991, 0.3336, 0.5716], ["C", 0.6656, 0.6664, 0.5723], ["C", 0.8305, 0.9984, 0.5725], ["C", 0.6639, 0.1639, 0.5719], ["C", 0.8324, 0.4993, 0.5721], ["C", 0.9973, 0.8308, 0.5723], ["C", 0.9983, 0.3318, 0.5718], ["Si", 0.1668, 0.6668, 0.5316], ["Si", 0.333, 0.9994, 0.5316], ["Si", 0.1661, 0.166, 0.5315], ["Si", 0.3329, 0.4999, 0.5317], ["Si", 0.5, 0.8332, 0.5319], ["Si", 0.4998, 0.3335, 0.5314], ["Si", 0.6666, 0.6668, 0.5318], ["Si", 0.8326, 0.9995, 0.5318], ["Si", 0.6661, 0.1658, 0.5316], ["Si", 0.8332, 0.5001, 0.5316], ["Si", 0.9993, 0.8326, 0.5317], ["Si", 0.9996, 0.3329, 0.5315], ["C", 0.1667, 0.5, 0.518], ["C", 0.3333, 0.8333, 0.518], ["C", 0.1667, 1.0, 0.518], ["C", 0.3333, 0.3333, 0.518], ["C", 0.5, 0.6667, 0.518], ["C", 0.5, 0.1667, 0.518], ["C", 0.6667, 0.5, 0.518], ["C", 0.8333, 0.8333, 0.518], ["C", 0.6667, 1.0, 0.518], ["C", 0.8333, 0.3333, 0.518], ["C", 0.0, 0.6667, 0.518], ["C", 0.0, 0.1667, 0.518], ["Si", 0.1667, 0.5, 0.4776], ["Si", 0.3333, 0.8333, 0.4776], ["Si", 0.1667, 1.0, 0.4776], ["Si", 0.3333, 0.3333, 0.4776], ["Si", 0.5, 0.6667, 0.4776], ["Si", 0.5, 0.1667, 0.4776], ["Si", 0.6667, 0.5, 0.4776], ["Si", 0.8333, 0.8333, 0.4776], ["Si", 0.6667, 1.0, 0.4776], ["Si", 0.8333, 0.3333, 0.4776], ["Si", 0.0, 0.6667, 0.4776], ["Si", 0.0, 0.1667, 0.4776], ["C", 0.1667, 0.6667, 0.4641], ["C", 0.3333, 0.0, 0.4641], ["C", 0.1667, 0.1667, 0.4641], ["C", 0.3333, 0.5, 0.4641], ["C", 0.5, 0.8333, 0.4641], ["C", 0.5, 0.3333, 0.4641], ["C", 0.6667, 0.6667, 0.4641], ["C", 0.8333, 0.0, 0.4641], ["C", 0.6667, 0.1667, 0.4641], ["C", 0.8333, 0.5, 0.4641], ["C", 0.0, 0.8333, 0.4641], ["C", 0.0, 0.3333, 0.4641], ["Si", 0.1667, 0.6667, 0.4238], ["Si", 0.3333, 0.0, 0.4238], ["Si", 0.1667, 0.1667, 0.4238], ["Si", 0.3333, 0.5, 0.4238], ["Si", 0.5, 0.8333, 0.4238], ["Si", 0.5, 0.3333, 0.4238], ["Si", 0.6667, 0.6667, 0.4238], ["Si", 0.8333, 0.0, 0.4238], ["Si", 0.6667, 0.1667, 0.4238], ["Si", 0.8333, 0.5, 0.4238], ["Si", 0.0, 0.8333, 0.4238], ["Si", 0.0, 0.3333, 0.4238], ["C", 1.0, 0.5, 0.4105], ["C", 0.1667, 0.8333, 0.4105], ["C", 0.0, 0.0, 0.4105], ["C", 0.1667, 0.3333, 0.4105], ["C", 0.3333, 0.6667, 0.4105], ["C", 0.3333, 0.1667, 0.4105], ["C", 0.5, 0.5, 0.4105], ["C", 0.6667, 0.8333, 0.4105], ["C", 0.5, 1.0, 0.4105], ["C", 0.6667, 0.3333, 0.4105], ["C", 0.8333, 0.6667, 0.4105], ["C", 0.8333, 0.1667, 0.4105], ["Si", 1.0, 0.5, 0.3701], ["Si", 0.1667, 0.8333, 0.3701], ["Si", 0.0, 0.0, 0.3701], ["Si", 0.1667, 0.3333, 0.3701], ["Si", 0.3333, 0.6667, 0.3701], ["Si", 0.3333, 0.1667, 0.3701], ["Si", 0.5, 0.5, 0.3701], ["Si", 0.6667, 0.8333, 0.3701], ["Si", 0.5, 1.0, 0.3701], ["Si", 0.6667, 0.3333, 0.3701], ["Si", 0.8333, 0.6667, 0.3701], ["Si", 0.8333, 0.1667, 0.3701], ["C", 0.1667, 0.6667, 0.3566], ["C", 0.3333, 0.0, 0.3566], ["C", 0.1667, 0.1667, 0.3566], ["C", 0.3333, 0.5, 0.3566], ["C", 0.5, 0.8333, 0.3566], ["C", 0.5, 0.3333, 0.3566], ["C", 0.6667, 0.6667, 0.3566], ["C", 0.8333, 0.0, 0.3566], ["C", 0.6667, 0.1667, 0.3566], ["C", 0.8333, 0.5, 0.3566], ["C", 0.0, 0.8333, 0.3566], ["C", 0.0, 0.3333, 0.3566], ["H", 0.1667, 0.6667, 0.3338], ["H", 0.3333, 0.0, 0.3338], ["H", 0.1667, 0.1667, 0.3338], ["H", 0.3333, 0.5, 0.3338], ["H", 0.5, 0.8333, 0.3338], ["H", 0.5, 0.3333, 0.3338], ["H", 0.6667, 0.6667, 0.3338], ["H", 0.8333, 0.0, 0.3338], ["H", 0.6667, 0.1667, 0.3338], ["H", 0.8333, 0.5, 0.3338], ["H", 0.0, 0.8333, 0.3338], ["H", 0.0, 0.3333, 0.3338], ["Si", 0.0027, 0.5039, 0.0001], ["Si", 0.1688, 0.8344, 0.9993], ["Si", 0.0, 0.9977, 0.9998], ["Si", 0.168, 0.3356, 0.999], ["Si", 0.333, 0.666, 0.0016], ["Si", 0.3374, 0.1671, 0.9995], ["Si", 0.4966, 0.4959, 0.0], ["Si", 0.6668, 0.8381, 0.9992], ["Si", 0.5024, 0.0022, 0.9993], ["Si", 0.6726, 0.3362, 0.999], ["Si", 0.8318, 0.6664, 0.0003], ["Si", 0.838, 0.1685, 0.999], ["C", 0.1675, 0.6689, 0.0138], ["C", 0.335, 0.0002, 0.0127], ["C", 0.1687, 0.168, 0.0122], ["C", 0.3328, 0.499, 0.0137], ["C", 0.5002, 0.8353, 0.0132], ["C", 0.5034, 0.3333, 0.013], ["C", 0.6645, 0.6677, 0.0125], ["C", 0.835, 0.0017, 0.013], ["C", 0.6699, 0.1674, 0.0123], ["C", 0.8358, 0.5018, 0.0134], ["C", 0.0015, 0.8326, 0.0131], ["C", 0.002, 0.3357, 0.0125], ["Si", 0.1663, 0.6672, 0.0539], ["Si", 0.3335, 0.9998, 0.0535], ["Si", 0.1671, 0.1673, 0.0532], ["Si", 0.3329, 0.4993, 0.0539], ["Si", 0.5002, 0.834, 0.0536], ["Si", 0.5008, 0.3333, 0.0535], ["Si", 0.666, 0.6669, 0.0534], ["Si", 0.8333, 0.0003, 0.0534], ["Si", 0.6671, 0.1665, 0.0532], ["Si", 0.8337, 0.5001, 0.0537], ["Si", 0.0005, 0.833, 0.0535], ["Si", 0.0003, 0.3335, 0.0534], ["C", 0.1667, 0.5, 0.0671], ["C", 0.3333, 0.8333, 0.0671], ["C", 0.1667, 1.0, 0.0671], ["C", 0.3333, 0.3333, 0.0671], ["C", 0.5, 0.6667, 0.0671], ["C", 0.5, 0.1667, 0.0671], ["C", 0.6667, 0.5, 0.0671], ["C", 0.8333, 0.8333, 0.0671], ["C", 0.6667, 1.0, 0.0671], ["C", 0.8333, 0.3333, 0.0671], ["C", 0.0, 0.6667, 0.0671], ["C", 0.0, 0.1667, 0.0671], ["Si", 0.1667, 0.5, 0.1075], ["Si", 0.3333, 0.8333, 0.1075], ["Si", 0.1667, 1.0, 0.1075], ["Si", 0.3333, 0.3333, 0.1075], ["Si", 0.5, 0.6667, 0.1075], ["Si", 0.5, 0.1667, 0.1075], ["Si", 0.6667, 0.5, 0.1075], ["Si", 0.8333, 0.8333, 0.1075], ["Si", 0.6667, 1.0, 0.1075], ["Si", 0.8333, 0.3333, 0.1075], ["Si", 0.0, 0.6667, 0.1075], ["Si", 0.0, 0.1667, 0.1075], ["C", 0.1667, 0.6667, 0.121], ["C", 0.3333, 0.0, 0.121], ["C", 0.1667, 0.1667, 0.121], ["C", 0.3333, 0.5, 0.121], ["C", 0.5, 0.8333, 0.121], ["C", 0.5, 0.3333, 0.121], ["C", 0.6667, 0.6667, 0.121], ["C", 0.8333, 0.0, 0.121], ["C", 0.6667, 0.1667, 0.121], ["C", 0.8333, 0.5, 0.121], ["C", 0.0, 0.8333, 0.121], ["C", 0.0, 0.3333, 0.121], ["Si", 0.1667, 0.6667, 0.1613], ["Si", 0.3333, 0.0, 0.1613], ["Si", 0.1667, 0.1667, 0.1613], ["Si", 0.3333, 0.5, 0.1613], ["Si", 0.5, 0.8333, 0.1613], ["Si", 0.5, 0.3333, 0.1613], ["Si", 0.6667, 0.6667, 0.1613], ["Si", 0.8333, 0.0, 0.1613], ["Si", 0.6667, 0.1667, 0.1613], ["Si", 0.8333, 0.5, 0.1613], ["Si", 0.0, 0.8333, 0.1613], ["Si", 0.0, 0.3333, 0.1613], ["C", 1.0, 0.5, 0.1746], ["C", 0.1667, 0.8333, 0.1746], ["C", 0.0, 0.0, 0.1746], ["C", 0.1667, 0.3333, 0.1746], ["C", 0.3333, 0.6667, 0.1746], ["C", 0.3333, 0.1667, 0.1746], ["C", 0.5, 0.5, 0.1746], ["C", 0.6667, 0.8333, 0.1746], ["C", 0.5, 1.0, 0.1746], ["C", 0.6667, 0.3333, 0.1746], ["C", 0.8333, 0.6667, 0.1746], ["C", 0.8333, 0.1667, 0.1746], ["Si", 1.0, 0.5, 0.215], ["Si", 0.1667, 0.8333, 0.215], ["Si", 0.0, 0.0, 0.215], ["Si", 0.1667, 0.3333, 0.215], ["Si", 0.3333, 0.6667, 0.215], ["Si", 0.3333, 0.1667, 0.215], ["Si", 0.5, 0.5, 0.215], ["Si", 0.6667, 0.8333, 0.215], ["Si", 0.5, 1.0, 0.215], ["Si", 0.6667, 0.3333, 0.215], ["Si", 0.8333, 0.6667, 0.215], ["Si", 0.8333, 0.1667, 0.215], ["C", 0.1667, 0.6667, 0.2285], ["C", 0.3333, 0.0, 0.2285], ["C", 0.1667, 0.1667, 0.2285], ["C", 0.3333, 0.5, 0.2285], ["C", 0.5, 0.8333, 0.2285], ["C", 0.5, 0.3333, 0.2285], ["C", 0.6667, 0.6667, 0.2285], ["C", 0.8333, 0.0, 0.2285], ["C", 0.6667, 0.1667, 0.2285], ["C", 0.8333, 0.5, 0.2285], ["C", 0.0, 0.8333, 0.2285], ["C", 0.0, 0.3333, 0.2285], ["H", 0.1667, 0.6667, 0.2513], ["H", 0.3333, 0.0, 0.2513], ["H", 0.1667, 0.1667, 0.2513], ["H", 0.3333, 0.5, 0.2513], ["H", 0.5, 0.8333, 0.2513], ["H", 0.5, 0.3333, 0.2513], ["H", 0.6667, 0.6667, 0.2513], ["H", 0.8333, 0.0, 0.2513], ["H", 0.6667, 0.1667, 0.2513], ["H", 0.8333, 0.5, 0.2513], ["H", 0.0, 0.8333, 0.2513], ["H", 0.0, 0.3333, 0.2513], ["Zn", 0.7397, 0.4772, 0.7566], ["Zn", 0.1741, 0.4943, 0.6432], ["O", 0.6625, 0.8442, 0.964], ["Zn", 0.5399, 0.2001, 0.9385], ["Zn", 0.59, 0.7972, 0.7084], ["O", 0.5599, 0.4667, 0.7723], ["O", 0.9316, 0.6439, 0.764], ["O", 0.9807, 0.3656, 0.7971], ["O", 0.8885, 0.2516, 0.8647], ["Zn", 0.6906, 0.0133, 0.9378], ["O", 0.1727, 0.8327, 0.9631], ["Zn", 0.4863, 0.6598, 0.6478], ["O", 0.8506, 0.1725, 0.9632], ["O", 0.6401, 0.2155, 0.8373], ["O", 0.842, 0.0135, 0.9091], ["Zn", 0.1724, 0.0645, 0.8254], ["Zn", 0.1941, 0.7902, 0.8251], ["O", 0.8322, 0.3268, 0.7176], ["Zn", 0.1816, 0.5214, 0.8099], ["Zn", 0.1715, 0.2899, 0.6961], ["Zn", 0.3126, 0.8162, 0.6481], ["Zr", 0.0094, 0.4818, 0.6946], ["O", 0.6307, 0.6807, 0.6781], ["O", 0.3042, 0.9817, 0.6734], ["O", 0.3472, 0.1677, 0.9645], ["O", 0.8216, 0.6609, 0.9654], ["O", 0.1132, 0.9886, 0.7336], ["O", 0.0473, 0.6375, 0.8478], ["O", 0.674, 0.4994, 0.7183], ["Zn", 0.0559, 0.233, 0.8014], ["Zn", 0.6605, 0.3299, 0.6967], ["Zr", 0.9401, 0.0062, 0.7401], ["O", 0.8421, 0.4793, 0.6696], ["Zn", 0.2855, 0.4906, 0.7472], ["Zn", 0.3931, 0.3577, 0.7956], ["Zn", 0.6826, 0.7272, 0.8412], ["O", 0.4757, 0.8397, 0.676], ["Zn", 0.9885, 0.1529, 0.6461], ["Zn", 0.6626, 0.4929, 0.6419], ["O", 0.9551, 0.8046, 0.6756], ["Zn", 0.8419, 0.3336, 0.938], ["O", 0.5164, 0.5736, 0.8608], ["O", 0.9959, 0.9883, 0.9653], ["O", 0.1563, 0.1351, 0.9193], ["Zn", 0.1258, 0.6834, 0.7569], ["O", 0.5056, 0.0056, 0.9632], ["Zr", 0.877, 0.0625, 0.8645], ["O", 0.2406, 0.3961, 0.7859], ["Zn", 0.9908, 0.1303, 0.9398], ["O", 0.1144, 0.5166, 0.7351], ["O", 0.1607, 0.8322, 0.6212], ["Zn", 0.4969, 0.1682, 0.6454], ["O", 0.4913, 0.9956, 0.6215], ["O", 0.1456, 0.6516, 0.6699], ["O", 0.9908, 0.7806, 0.9131], ["O", 0.0396, 0.1264, 0.8371], ["Zn", 0.8009, 0.1395, 0.6989], ["O", 0.3328, 0.6674, 0.6213], ["O", 0.3219, 0.6607, 0.9669], ["Zn", 0.7983, 0.686, 0.7019], ["O", 0.0172, 0.3347, 0.6705], ["Zn", 0.1319, 0.9718, 0.6928], ["O", 0.733, 0.3058, 0.773], ["Zn", 0.6096, 0.4945, 0.8891], ["Zn", 0.9696, 0.6509, 0.9431], ["Zn", 0.4881, 0.479, 0.695], ["O", 0.6331, 0.6706, 0.9106], ["O", 0.6643, 0.3282, 0.6196], ["O", 0.4889, 0.3129, 0.9114], ["Zn", 0.1159, 0.9534, 0.9372], ["O", 0.3378, 0.1687, 0.6199], ["Zn", 0.621, 0.6636, 0.762], ["O", 0.8627, 0.8272, 0.863], ["O", 0.0096, 0.5114, 0.9643], ["O", 0.1547, 0.1421, 0.6686], ["O", 0.8291, 0.1685, 0.6208], ["O", 0.3009, 0.4505, 0.9106], ["Zr", 0.4469, 0.9822, 0.7035], ["O", 0.5159, 0.3472, 0.6675], ["Zn", 0.3239, 0.4059, 0.8515], ["O", 0.6783, 0.1719, 0.9155], ["O", 0.1705, 0.3438, 0.963], ["Zn", 0.723, 0.28, 0.8774], ["Zn", 0.0392, 0.4689, 0.868], ["Zn", 0.6479, 0.9925, 0.647], ["Zn", 0.9305, 0.3603, 0.7557], ["Zn", 0.4426, 0.2922, 0.7444], ["O", 0.3289, 0.7163, 0.9124], ["O", 0.3335, 0.3662, 0.7238], ["O", 0.5051, 0.1709, 0.7255], ["O", 0.8153, 0.0114, 0.6696], ["O", 0.4984, 0.5017, 0.6204], ["O", 0.6944, 0.9429, 0.841], ["Zn", 0.8185, 0.8426, 0.6505], ["Zn", 0.9162, 0.7655, 0.7919], ["O", 0.7757, 0.4826, 0.8815], ["O", 0.626, 0.145, 0.6737], ["O", 0.6889, 0.3397, 0.9643], ["O", 0.6591, 0.8281, 0.6221], ["O", 0.6329, 0.9963, 0.7244], ["Zn", 0.9338, 0.6817, 0.8723], ["Zn", 0.7968, 0.3076, 0.8126], ["Zr", 0.1922, 0.5236, 0.9339], ["O", 0.7321, 0.7527, 0.7997], ["O", 0.011, 0.4535, 0.9116], ["O", 0.4645, 0.6837, 0.7448], ["Zn", 0.4573, 0.1676, 0.8194], ["Zn", 0.8337, 0.3354, 0.6406], ["Zn", 0.451, 0.6493, 0.8935], ["O", 0.2086, 0.4884, 0.849], ["O", 0.1603, 0.3229, 0.6202], ["Zn", 0.8329, 0.8226, 0.9049], ["O", 0.4832, 0.4843, 0.965], ["O", 0.2442, 0.7031, 0.7913], ["O", 0.344, 0.2583, 0.8335], ["Zn", 0.2401, 0.9834, 0.7641], ["O", 0.9916, 0.9914, 0.6207], ["O", 0.9252, 0.0571, 0.7799], ["Zn", 0.5458, 0.9893, 0.8311], ["Zn", 0.738, 0.9413, 0.7975], ["Zn", 0.3327, 0.3277, 0.6447], ["O", 0.7666, 0.8076, 0.7325], ["Zn", 0.169, 0.0072, 0.6392], ["Zn", 0.9903, 0.6708, 0.6471], ["Zn", 0.4218, 0.8114, 0.7677], ["O", 0.581, 0.975, 0.7876], ["Zr", 0.3346, 0.3096, 0.9342], ["O", 0.3222, 0.4761, 0.6694], ["O", 0.0034, 0.5004, 0.62], ["Zn", 0.6496, 0.6621, 0.9503], ["Zn", 0.6172, 0.1209, 0.7558], ["O", 0.9901, 0.1858, 0.7207], ["O", 0.3768, 0.1667, 0.7806], ["Zn", 0.3544, 0.8364, 0.9448], ["O", 0.3613, 0.9688, 0.8356], ["O", 0.3084, 0.8712, 0.7401], ["O", 0.826, 0.6616, 0.6218], ["O", 0.1132, 0.9028, 0.8008]]}, "definitions": "The barrier for holes is the channel's valence edge less the insulator's, and that for electrons is the insulator's conduction edge less the channel's. By our own rule, the glass's valence edge passes over one filled level for every 20 anions, which in oxides usually puts it 0.2 to 0.7 eV under the highest, and with nitrogen can put it further. Its conduction edge passes over up to as many empty levels that are spread over fewer than ten atoms.", "run_times": ["r²SCAN and HSE06 on the channel's crystal (8 atoms): 8 s on 16 vCPUs (Intel Xeon).", "melt, quench and vibrations of the glass with PET-MAD, 6 runs (134 atoms): 2,871 to 3,085 s each on 4 vCPUs (AMD EPYC).", "r²SCAN relaxation of the glass in the DFT code, 6 runs (134 atoms): 192 to 820 s each on 16 vCPUs (AMD EPYC, Intel Xeon).", "levels of the glass in the DFT code, once with HSE06 and twice with dielectric-dependent PBE0, 6 runs (134 atoms): 472 to 1,155 s each on 16 vCPUs (AMD EPYC, Intel Xeon).", "melt and quench of the insulator on the channel with PET-MAD, 10 runs (306 atoms): 1,119 to 6,105 s each on 16 vCPUs (AMD EPYC, Intel Xeon).", "r²SCAN relaxation of the stack in the DFT code, 10 runs (402 atoms): 207 to 806 s each on 16 vCPUs (AMD EPYC, Intel Xeon)."]}